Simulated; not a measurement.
{"series": "Ta–C pairs in conductors", "what_changes": "the host", "about": "These values are gathered from the members' own records, and the series may have further members that aren't given here. A pair of members is compared in the methods that have both. The methods disagree on it if two put it in opposite orders, each by more than any stated margin, and it's otherwise too close to tell if one is within that margin. Signs are counted likewise. A percentage is null where the mean size is within the margin. Agreement between methods doesn't show that they're right.", "quantities": [{"quantity": "the greatest binding energy among the forms calculated, positive where the two attract, in eV", "methods_and_checks": ["Plane-wave PAW DFT in VASP 6.6.1, at 0 K and with no zero-point energy, in one periodic supercell of the ideal crystal. The learned potential PET-MAD proposed starts, and r²SCAN relaxed them. PBEsol and RPBE are single points on those structures, scaled to each one's own volume, and might themselves prefer others. All three share r²SCAN's corrections for a denser k-mesh and for elastic images. Against five measured pairs of substitutional metals in Cu and Ag, r²SCAN's mean error is 0.03 eV (29%), and it missed our mark on their differences, so close members may be out of order. It binds six measured pairs with interstitial guests in Nb and Ta 8 to 80% too weakly, which met our mark for two interstitials, and missed it for an interstitial with a substitutional guest. Compounds haven't been checked. In three tests in Al and Cu, a larger cell moved r²SCAN's values by 0.001 to 0.08 eV (2 to 60%)."], "members": [{"member": "Cu, with Ta (in place of Cu) and C (between the sites)", "note": "r²SCAN's are 1.98 Å apart.", "r²SCAN": 0.912, "PBEsol": 0.833, "RPBE": 0.978}, {"member": "Mo, with Ta (in place of Mo) and C (between the sites)", "note": "r²SCAN's are 2.22 Å apart.", "r²SCAN": 0.163, "PBEsol": 0.141, "RPBE": 0.145}, {"member": "Ru, with Ta (in place of Ru) and C (between the sites)", "note": "r²SCAN's are 2.12 Å apart. Its own record lists doubts.", "r²SCAN": 0.245, "PBEsol": 0.231, "RPBE": 0.218}], "agreement": {"margin": 0.02, "all methods": {"on_each_member's_sign": {"agree": 3, "disagree": 0}, "on_each_pair's_order": {"agree": 3, "disagree": 0}}, "PBEsol against r²SCAN": {"on_each_member's_sign": {"agree": 3, "disagree": 0}, "on_each_pair's_order": {"agree": 3, "disagree": 0}, "mean_difference": -0.0383, "mean_absolute_difference_as_percent_of_the_mean_size": 8.7, "mean_absolute_difference_in_changes_between_members_as_percent_of_their_mean_size": 8.7}, "RPBE against r²SCAN": {"on_each_member's_sign": {"agree": 3, "disagree": 0}, "on_each_pair's_order": {"agree": 3, "disagree": 0}, "mean_difference": 0.007, "mean_absolute_difference_as_percent_of_the_mean_size": 8.4, "mean_absolute_difference_in_changes_between_members_as_percent_of_their_mean_size": 12.4}}}, {"quantity": "the binding energy of the closest form calculated (r²SCAN's lowest of any within 0.15 Å of the least distance), positive where the two attract, in eV", "methods_and_checks": ["Plane-wave PAW DFT in VASP 6.6.1, at 0 K and with no zero-point energy, in one periodic supercell of the ideal crystal. The learned potential PET-MAD proposed starts, and r²SCAN relaxed them. PBEsol and RPBE are single points on those structures, scaled to each one's own volume, and might themselves prefer others. All three share r²SCAN's corrections for a denser k-mesh and for elastic images. Against five measured pairs of substitutional metals in Cu and Ag, r²SCAN's mean error is 0.03 eV (29%), and it missed our mark on their differences, so close members may be out of order. It binds six measured pairs with interstitial guests in Nb and Ta 8 to 80% too weakly, which met our mark for two interstitials, and missed it for an interstitial with a substitutional guest. Compounds haven't been checked. In three tests in Al and Cu, a larger cell moved r²SCAN's values by 0.001 to 0.08 eV (2 to 60%)."], "members": [{"member": "Cu, with Ta (in place of Cu) and C (between the sites)", "note": "r²SCAN's are 1.98 Å apart.", "r²SCAN": 0.912, "PBEsol": 0.833, "RPBE": 0.978}, {"member": "Mo, with Ta (in place of Mo) and C (between the sites)", "note": "r²SCAN's are 1.99 Å apart.", "r²SCAN": -0.239, "PBEsol": -0.289, "RPBE": -0.266}, {"member": "Ru, with Ta (in place of Ru) and C (between the sites)", "note": "r²SCAN's are 2.12 Å apart. Its own record lists doubts.", "r²SCAN": 0.245, "PBEsol": 0.231, "RPBE": 0.218}], "agreement": {"margin": 0.02, "all methods": {"on_each_member's_sign": {"agree": 3, "disagree": 0}, "on_each_pair's_order": {"agree": 3, "disagree": 0}}, "PBEsol against r²SCAN": {"on_each_member's_sign": {"agree": 3, "disagree": 0}, "on_each_pair's_order": {"agree": 3, "disagree": 0}, "mean_difference": -0.0477, "mean_absolute_difference_as_percent_of_the_mean_size": 10.2, "mean_absolute_difference_in_changes_between_members_as_percent_of_their_mean_size": 5.6}, "RPBE against r²SCAN": {"on_each_member's_sign": {"agree": 3, "disagree": 0}, "on_each_pair's_order": {"agree": 3, "disagree": 0}, "mean_difference": 0.004, "mean_absolute_difference_as_percent_of_the_mean_size": 8.6, "mean_absolute_difference_in_changes_between_members_as_percent_of_their_mean_size": 8.1}}}]}